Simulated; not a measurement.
{"material": "In₀.₀₆₂₅Ga₀.₉₃₇₅N/In₀.₃₇₅Al₀.₆₂₅N on In₀.₃₇₅Al₀.₆₂₅N(0001)", "family": "junctions of wurtzite nitrides and oxides", "design": {"substrate": "In0.375Al0.625N", "face": "0001", "first": "In0.0625Ga0.9375N", "second": "In0.375Al0.625N"}, "junction": "In₀.₀₆₂₅Ga₀.₉₃₇₅N/In₀.₃₇₅Al₀.₆₂₅N on In₀.₃₇₅Al₀.₆₂₅N(0001)", "substrate": "In0.375Al0.625N", "face": "0001", "method": "VASP 6.6.1, with our DFT code for larger cells. Each layer is strained to the substrate's lattice and relaxed in r²SCAN+rVV10. Its band edges are HSE06's, plus the shift that spin–orbit coupling gives the valence edge in r²SCAN. A superlattice of the two, relaxed in r²SCAN, lines them up. An alloy's conduction edge is the centre of its lowest unfolded valley. For the second layer, our DFT code then relaxed the small cell and several random ones of 256 atoms in r²SCAN+rVV10, under the same strain, and calculated their levels in HSE06. The random cells' mean edges take the place of the small cell's. They are lined up with that cell by the mean potential at their atoms. The two programs' energies are matched at the small cell's highest filled and lowest empty levels, and our DFT code's unfolded weights are scaled to match VASP's in the small cell. The superlattice, the spin–orbit shift and the structures that are shown are the small cell's.", "check_against_measurements": {"summary": "Against ten measured wurtzite junctions, all with GaN or ZnO as one side, changes in the barrier for holes were worse than predicting none. That comes from ScAlN on GaN, which missed a second-hand value (Jin et al., 2020, as quoted by Lonergan et al., 2026) by 0.79 eV. Our DFT code gives the same barrier within 0.01, and the cause is unchecked. Scandium was left out of these rules after that was seen. The other nine missed by 0.07 on average, where their measured barriers average only 0.11 and none is over 0.25, so they miss the bar too. Of four barriers for electrons, two came out at about half the measured value, and one at over twice it. Larger barriers are unchecked, and the gaps weren't scored.", "properties": {"barrier for electrons": {"bar": "missed, with only four measured junctions against the six needed, which were 0.18 eV off on barriers that average 0.33", "least_change_taken_as_resolved": "0.35 eV"}, "barrier for holes": {"bar": "missed, with an error in a change of 0.25 eV, or 0.09 without one junction with scandium, where predicting no change has 0.17 and the bar is half of that", "least_change_taken_as_resolved": "0.35 eV"}}, "failed": {"barrier for holes, counting one junction with scandium, which was then left out of the family": "an error in a change of 0.25 eV, against a bar of 0.09 and 0.17 for predicting no change"}}, "limits": "The atoms are at rest and the interfaces abrupt. Each layer is taken as coherent and uniform, whether or not it could be grown so. This method's gaps are mostly too small, by up to about 0.3 eV in cubic III–V compounds, 0.5 in cubic II–VI ones and 0.9 in ZnO, so it can close a narrow gap that is really open. On this polar face the layers' polarisation gives them fields. The barriers are the steps at the interfaces, without those. In the second layer, the small cell lines indium up in a chain, which tends to lift and split its top valence levels. That is why the edges are from larger cells. The splitting and the structures that are shown, the superlattice's too, have the chain, and aren't the random alloy's. The random cells' standard errors are only from the scatter between them, and their edges aren't known to have converged with their size. In the second layer, the highest level of some random cells is a tail state with little of Γ's weight, and their band itself lies lower. The alloy of the first layer has only its small cell. An alloy's small cell can split its top valence bands without any strain, which lifts its valence edge. The small cell also mixes the valleys, so the conduction edge can lie 0.3 eV or more above the cell's lowest level, and is then uncertain by about 0.1. The line-up is the mean over two cuts of the alloy's cell, of which the first is shown. The check against measurements was made without the larger cells, so it doesn't test that step.", "definition": "A barrier is the step in energy that a carrier meets in passing from the first layer into the second, as the mean of the superlattice's two interfaces. For electrons it is the second layer's conduction edge less the first's, and for holes the first layer's valence edge less the second's.", "barriers_eV": {"HSE06": {"electrons": -0.084, "holes": 0.226}, "HSE06 with spin–orbit coupling": {"electrons": -0.084, "holes": 0.229}}, "alignment_as_calculated": "of type II, with electrons in the second layer and holes in the first, whose edges lie 2.65 eV apart, though its smaller barrier is near enough to zero for the method's error to change the type", "fields_along_0001_in_the_superlattices_layers_MV_per_cm": [-0.9, -1.2], "first_layer": {"material": "In0.0625Ga0.9375N", "cell": "one special quasirandom structure of 32 atoms", "unstrained_a_by_Vegards_law_A": 3.204, "mean_strain_in_plane_percent": 1.97, "strain_along_growth_axis_percent": -0.94, "mean_tensile_stress_in_plane_GPa": 7.9, "mean_bond_lengths_A": {"Ga–N": 1.972, "In–N": 2.114}, "band_gap_eV": {"HSE06": 2.732, "HSE06 with spin–orbit coupling": 2.731}, "HSE06_valleys_above_conduction_edge_eV": {"Γ": [0.0], "U": [2.47, 2.47, 2.47], "M": [3.17, 3.17, 3.17], "K": [3.68]}, "r2SCAN_splitting_of_top_two_valence_bands_by_strain_and_the_cells_low_symmetry_eV": 0.075, "structure_before_relaxing": {"cell_A": [[6.534, 0.0, 0.0], [-3.267, 5.659, 0.0], [0.0, 0.0, 10.307]], "symbols": ["In", "N", "Ga", "N", "Ga", "N", "Ga", "N", "Ga", "N", "Ga", "N", "Ga", "N", "Ga", "N", "Ga", "N", "Ga", "N", "Ga", "N", "Ga", "N", "Ga", "N", "Ga", "N", "Ga", "N", "Ga", "N"], "positions_A": [[0.0, 1.886, 1.288], [0.0, 1.886, 3.221], [1.634, 0.943, 3.865], [1.634, 0.943, 0.644], [0.0, 1.886, 6.442], [0.0, 1.886, 8.374], [1.634, 0.943, 9.019], [1.634, 0.943, 5.798], [-1.634, 4.716, 1.288], [-1.634, 4.716, 3.221], [0.0, 3.772, 3.865], [0.0, 3.772, 0.644], [-1.634, 4.716, 6.442], [-1.634, 4.716, 8.374], [0.0, 3.772, 9.019], [0.0, 3.772, 5.798], [3.267, 1.886, 1.288], [3.267, 1.886, 3.221], [4.9, 0.943, 3.865], [4.9, 0.943, 0.644], [3.267, 1.886, 6.442], [3.267, 1.886, 8.374], [4.9, 0.943, 9.019], [4.9, 0.943, 5.798], [1.634, 4.716, 1.288], [1.634, 4.716, 3.221], [3.267, 3.772, 3.865], [3.267, 3.772, 0.644], [1.634, 4.716, 6.442], [1.634, 4.716, 8.374], [3.267, 3.772, 9.019], [3.267, 3.772, 5.798]]}, "structure_after_relaxing": {"cell_A": [[6.534, 0.0, 0.0], [-3.267, 5.659, 0.0], [0.0, 0.0, 10.33]], "symbols": ["In", "N", "Ga", "N", "Ga", "N", "Ga", "N", "Ga", "N", "Ga", "N", "Ga", "N", "Ga", "N", "Ga", "N", "Ga", "N", "Ga", "N", "Ga", "N", "Ga", "N", "Ga", "N", "Ga", "N", "Ga", "N"], "positions_A": [[0.0, 1.886, 1.267], [0.0, 1.886, 3.399], [1.645, 0.936, 3.896], [1.733, 0.886, 0.604], [0.0, 1.886, 6.442], [0.0, 1.886, 8.419], [1.652, 0.933, 8.989], [1.641, 0.939, 5.852], [-1.623, 4.722, 1.27], [-1.63, 4.717, 3.245], [-0.0, 3.786, 3.896], [0.0, 3.888, 0.604], [-1.64, 4.711, 6.442], [-1.644, 4.709, 8.393], [-0.0, 3.794, 8.989], [-0.0, 3.781, 5.852], [3.267, 1.874, 1.27], [3.267, 1.882, 3.245], [4.889, 0.936, 3.896], [4.801, 0.886, 0.604], [3.267, 1.894, 6.442], [3.267, 1.899, 8.393], [4.882, 0.933, 8.989], [4.893, 0.939, 5.852], [1.623, 4.722, 1.27], [1.63, 4.717, 3.245], [3.267, 3.772, 3.85], [3.267, 3.772, 0.669], [1.64, 4.711, 6.442], [1.644, 4.709, 8.393], [3.267, 3.772, 9.027], [3.267, 3.772, 5.812]]}}, "second_layer": {"material": "In0.375Al0.625N", "cell": "one special quasirandom structure of 32 atoms, and 12 random cells of 256 for its edges", "unstrained_a_by_Vegards_law_A": 3.267, "mean_strain_in_plane_percent": 0.0, "strain_along_growth_axis_percent": 0.44, "mean_tensile_stress_in_plane_GPa": 0.7, "mean_bond_lengths_A": {"Al–N": 1.925, "In–N": 2.12}, "band_gap_eV": {"HSE06": 2.874, "HSE06 with spin–orbit coupling": 2.876}, "standard_errors_of_the_random_cells_mean_eV": {"valence_edge": 0.022, "conduction_edge": 0.006, "gap": 0.026}, "small_cells_HSE06_valleys_above_its_own_conduction_edge_eV": {"Γ": [0.0], "U": [2.26, 2.24, 2.24], "K": [2.91], "M": [3.03, 3.01, 3.1]}, "small_cells_r2SCAN_splitting_of_top_two_valence_bands_by_strain_and_its_low_symmetry_eV": 0.016, "small_cells_own_highest_level_above_the_valence_edge_eV": 0.09, "structure_before_relaxing": {"cell_A": [[6.534, 0.0, 0.0], [-3.267, 5.659, 0.0], [0.0, 0.0, 10.498]], "symbols": ["In", "N", "Al", "N", "Al", "N", "In", "N", "Al", "N", "In", "N", "Al", "N", "Al", "N", "Al", "N", "Al", "N", "Al", "N", "In", "N", "Al", "N", "Al", "N", "In", "N", "In", "N"], "positions_A": [[0.0, 1.886, 1.312], [0.0, 1.886, 3.281], [1.634, 0.943, 3.937], [1.634, 0.943, 0.656], [0.0, 1.886, 6.561], [0.0, 1.886, 8.53], [1.634, 0.943, 9.186], [1.634, 0.943, 5.905], [-1.634, 4.716, 1.312], [-1.634, 4.716, 3.281], [0.0, 3.772, 3.937], [0.0, 3.772, 0.656], [-1.634, 4.716, 6.561], [-1.634, 4.716, 8.53], [0.0, 3.772, 9.186], [0.0, 3.772, 5.905], [3.267, 1.886, 1.312], [3.267, 1.886, 3.281], [4.9, 0.943, 3.937], [4.9, 0.943, 0.656], [3.267, 1.886, 6.561], [3.267, 1.886, 8.53], [4.9, 0.943, 9.186], [4.9, 0.943, 5.905], [1.634, 4.716, 1.312], [1.634, 4.716, 3.281], [3.267, 3.772, 3.937], [3.267, 3.772, 0.656], [1.634, 4.716, 6.561], [1.634, 4.716, 8.53], [3.267, 3.772, 9.186], [3.267, 3.772, 5.905]]}, "structure_after_relaxing": {"cell_A": [[6.534, 0.0, 0.0], [-3.267, 5.659, 0.0], [0.0, 0.0, 10.545]], "symbols": ["In", "N", "Al", "N", "Al", "N", "In", "N", "Al", "N", "In", "N", "Al", "N", "Al", "N", "Al", "N", "Al", "N", "Al", "N", "In", "N", "Al", "N", "Al", "N", "In", "N", "In", "N"], "positions_A": [[0.01, 1.891, 1.348], [0.013, 1.728, 3.462], [1.626, 0.917, 3.992], [1.783, 0.877, 0.773], [-0.016, 1.893, 6.529], [-0.01, 2.037, 8.46], [1.658, 0.943, 9.158], [1.632, 0.919, 5.925], [-1.63, 4.738, 1.364], [-1.75, 4.806, 3.252], [-0.016, 3.787, 3.942], [-0.025, 3.922, 0.634], [-1.63, 4.685, 6.532], [-1.525, 4.63, 8.431], [-0.029, 3.784, 9.195], [-0.12, 3.699, 6.034], [3.255, 1.866, 1.46], [3.255, 1.874, 3.377], [4.91, 0.941, 3.952], [4.746, 0.886, 0.835], [3.288, 1.9, 6.41], [3.268, 1.917, 8.268], [4.863, 0.976, 9.233], [4.913, 1.067, 5.851], [1.613, 4.729, 1.364], [1.751, 4.79, 3.28], [3.288, 3.789, 3.884], [3.265, 3.753, 0.915], [1.665, 4.703, 6.553], [1.517, 4.633, 8.668], [3.296, 3.741, 9.294], [3.41, 3.717, 5.793]]}}, "superlattice_before_relaxing": {"cell_A": [[6.534, 0.0, 0.0], [-3.267, 5.659, 0.0], [0.0, 0.0, 31.312]], "symbols": ["In", "N", "Ga", "N", "Ga", "N", "Ga", "N", "Ga", "N", "Ga", "N", "Ga", "N", "Ga", "N", "Ga", "N", "Ga", "N", "Ga", "N", "Ga", "N", "Ga", "N", "Ga", "N", "Ga", "N", "Ga", "N", "In", "N", "Ga", "N", "Ga", "N", "Ga", "N", "Ga", "N", "Ga", "N", "Ga", "N", "Ga", "N", "In", "N", "Al", "N", "Al", "N", "In", "N", "Al", "N", "In", "N", "Al", "N", "Al", "N", "Al", "N", "Al", "N", "Al", "N", "In", "N", "Al", "N", "Al", "N", "In", "N", "In", "N", "In", "N", "Al", "N", "Al", "N", "In", "N", "Al", "N", "Al", "N", "Al", "N", "Al", "N"], "positions_A": [[0.0, 1.886, 1.267], [-0.0, 1.886, 3.399], [1.645, 0.936, 3.896], [1.733, 0.886, 0.604], [0.0, 1.886, 6.442], [-0.0, 1.886, 8.419], [1.652, 0.933, 8.989], [1.641, 0.939, 5.852], [-1.623, 4.722, 1.27], [-1.63, 4.717, 3.245], [-0.0, 3.786, 3.896], [-0.0, 3.888, 0.604], [-1.64, 4.711, 6.442], [-1.644, 4.709, 8.393], [-0.0, 3.794, 8.989], [-0.0, 3.781, 5.852], [3.267, 1.874, 1.27], [3.267, 1.882, 3.245], [4.889, 0.936, 3.896], [4.801, 0.886, 0.604], [3.267, 1.894, 6.442], [3.267, 1.899, 8.393], [4.882, 0.933, 8.989], [4.893, 0.939, 5.852], [1.623, 4.722, 1.27], [1.63, 4.717, 3.245], [3.267, 3.772, 3.85], [3.267, 3.772, 0.669], [1.64, 4.711, 6.442], [1.644, 4.709, 8.393], [3.267, 3.772, 9.027], [3.267, 3.772, 5.812], [0.0, 1.886, 11.597], [-0.0, 1.886, 13.729], [1.645, 0.936, 14.226], [1.733, 0.886, 10.934], [-1.623, 4.722, 11.6], [-1.63, 4.717, 13.575], [-0.0, 3.786, 14.226], [-0.0, 3.888, 10.934], [3.267, 1.874, 11.6], [3.267, 1.882, 13.575], [4.889, 0.936, 14.226], [4.801, 0.886, 10.934], [1.623, 4.722, 11.6], [1.63, 4.717, 13.575], [3.267, 3.772, 14.18], [3.267, 3.772, 10.999], [0.01, 1.891, 16.843], [0.013, 1.728, 18.958], [1.626, 0.917, 19.487], [1.783, 0.877, 16.268], [-0.016, 1.893, 22.024], [-0.01, 2.037, 23.955], [1.658, 0.943, 24.653], [1.632, 0.919, 21.42], [-1.63, 4.738, 16.859], [-1.75, 4.806, 18.747], [-0.016, 3.787, 19.437], [-0.025, 3.922, 16.13], [-1.63, 4.685, 22.027], [-1.525, 4.63, 23.926], [-0.029, 3.784, 24.69], [-0.12, 3.699, 21.53], [3.255, 1.866, 16.955], [3.255, 1.874, 18.872], [4.91, 0.941, 19.448], [4.746, 0.886, 16.33], [3.288, 1.9, 21.905], [3.268, 1.917, 23.763], [4.863, 0.976, 24.729], [4.913, 1.067, 21.346], [1.613, 4.729, 16.859], [1.751, 4.79, 18.776], [3.288, 3.789, 19.38], [3.265, 3.753, 16.41], [1.665, 4.703, 22.049], [1.517, 4.633, 24.163], [3.296, 3.741, 24.789], [3.41, 3.717, 21.289], [0.01, 1.891, 27.388], [0.013, 1.728, 29.502], [1.626, 0.917, 30.032], [1.783, 0.877, 26.813], [-1.63, 4.738, 27.404], [-1.75, 4.806, 29.291], [-0.016, 3.787, 29.982], [-0.025, 3.922, 26.674], [3.255, 1.866, 27.499], [3.255, 1.874, 29.416], [4.91, 0.941, 29.992], [4.746, 0.886, 26.874], [1.613, 4.729, 27.403], [1.751, 4.79, 29.32], [3.288, 3.789, 29.924], [3.265, 3.753, 26.955]]}, "superlattice_after_relaxing": {"cell_A": [[6.534, 0.0, 0.0], [-3.267, 5.659, 0.0], [0.0, 0.0, 31.312]], "symbols": ["In", "N", "Ga", "N", "Ga", "N", "Ga", "N", "Ga", "N", "Ga", "N", "Ga", "N", "Ga", "N", "Ga", "N", "Ga", "N", "Ga", "N", "Ga", "N", "Ga", "N", "Ga", "N", "Ga", "N", "Ga", "N", "In", "N", "Ga", "N", "Ga", "N", "Ga", "N", "Ga", "N", "Ga", "N", "Ga", "N", "Ga", "N", "In", "N", "Al", "N", "Al", "N", "In", "N", "Al", "N", "In", "N", "Al", "N", "Al", "N", "Al", "N", "Al", "N", "Al", "N", "In", "N", "Al", "N", "Al", "N", "In", "N", "In", "N", "In", "N", "Al", "N", "Al", "N", "In", "N", "Al", "N", "Al", "N", "Al", "N", "Al", "N"], "positions_A": [[-0.017, 1.815, 1.273], [-0.008, 1.872, 3.413], [1.639, 0.937, 3.92], [1.731, 0.85, 0.556], [-0.003, 1.887, 6.468], [0.001, 1.888, 8.452], [1.648, 0.935, 9.034], [1.64, 0.94, 5.879], [-1.661, 4.711, 1.306], [-1.656, 4.719, 3.278], [-0.008, 3.78, 3.895], [-0.015, 3.861, 0.796], [-1.639, 4.71, 6.469], [-1.64, 4.712, 8.428], [0.001, 3.791, 9.033], [-0.003, 3.778, 5.865], [3.253, 1.86, 1.238], [3.259, 1.88, 3.235], [4.88, 0.936, 3.921], [4.771, 0.848, 0.549], [3.264, 1.89, 6.481], [3.268, 1.896, 8.437], [4.889, 0.935, 9.032], [4.887, 0.939, 5.88], [1.632, 4.711, 1.305], [1.639, 4.719, 3.277], [3.259, 3.762, 3.885], [3.252, 3.763, 0.575], [1.634, 4.71, 6.469], [1.642, 4.712, 8.428], [3.268, 3.776, 9.058], [3.264, 3.766, 5.849], [0.003, 1.892, 11.686], [0.009, 1.899, 13.847], [1.691, 0.932, 14.268], [1.729, 0.892, 10.988], [-1.622, 4.721, 11.643], [-1.627, 4.716, 13.624], [0.013, 3.829, 14.3], [0.005, 3.885, 10.986], [3.273, 1.885, 11.632], [3.279, 1.903, 13.604], [4.864, 0.932, 14.279], [4.813, 0.892, 10.985], [1.632, 4.723, 11.643], [1.647, 4.719, 13.624], [3.276, 3.774, 14.271], [3.272, 3.779, 11.032], [0.021, 1.87, 16.774], [0.026, 1.739, 18.902], [1.636, 0.931, 19.434], [1.805, 0.876, 16.207], [-0.008, 1.904, 21.978], [-0.006, 2.04, 23.915], [1.654, 0.945, 24.639], [1.642, 0.93, 21.373], [-1.628, 4.753, 16.824], [-1.753, 4.818, 18.71], [0.001, 3.801, 19.366], [0.018, 3.949, 16.271], [-1.62, 4.694, 21.983], [-1.521, 4.638, 23.888], [-0.03, 3.785, 24.654], [-0.112, 3.709, 21.472], [3.278, 1.876, 16.862], [3.277, 1.89, 18.798], [4.928, 0.959, 19.408], [4.763, 0.875, 16.225], [3.293, 1.903, 21.878], [3.266, 1.911, 23.738], [4.871, 0.98, 24.7], [4.918, 1.078, 21.309], [1.661, 4.749, 16.845], [1.787, 4.809, 18.751], [3.305, 3.796, 19.355], [3.28, 3.774, 16.266], [1.667, 4.713, 22.007], [1.516, 4.637, 24.128], [3.299, 3.744, 24.746], [3.416, 3.719, 21.262], [-0.012, 1.894, 27.404], [-0.018, 1.726, 29.542], [1.635, 0.902, 29.979], [1.76, 0.874, 26.81], [-1.649, 4.723, 27.385], [-1.775, 4.778, 29.282], [-0.02, 3.809, 30.004], [-0.041, 3.914, 26.646], [3.244, 1.871, 27.467], [3.243, 1.88, 29.382], [4.86, 0.898, 29.967], [4.737, 0.885, 26.848], [1.599, 4.72, 27.363], [1.732, 4.771, 29.268], [3.245, 3.783, 29.933], [3.253, 3.75, 26.91]]}, "run_times": ["r²SCAN+rVV10 relaxation of the 32-atom cell in our DFT code (32 atoms): 20 s on 16 vCPUs (Intel Xeon).", "HSE06 levels of the 32-atom cell in our DFT code (32 atoms): 28 s on 16 vCPUs (Intel Xeon).", "r²SCAN+rVV10 relaxation of a random cell of 256 atoms in our DFT code, 12 runs (256 atoms): 114 to 313 s each on 32 vCPUs (AMD EPYC, Intel Xeon).", "HSE06 levels of a random cell of 256 atoms in our DFT code, 6 runs (256 atoms): 116 to 236 s each on 32 vCPUs (AMD EPYC, Intel Xeon).", "HSE06 levels of a random cell of 256 atoms in our DFT code, 6 runs (256 atoms): 14 to 21 s each on one H100."]}